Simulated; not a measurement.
{"formula": "AsSeS", "space_group": "C2/m", "property": "Seebeck coefficient against doping and temperature", "of": {"carriers": "holes"}, "method": {"name": "Boltzmann equation at a constant relaxation time, on r²SCAN's bands with spin–orbit coupling and without rVV10", "program": "The DFT code and BoltzTraP2 26.3.1", "known_error": "In our tests on 18 doped crystals with gaps under 1 eV in r²SCAN, it missed 76 measured coefficients by 24 μV/K in the median, and nine in ten by under 100."}, "notes": ["BoltzTraP2 interpolated the bands from 623 k-points that symmetry leaves distinct, and misses further points near the edges by about 2 meV.", "The undoped values hang on the gap, and the coefficient above all on the assumption that electrons and holes have the same relaxation time. At 300 K they hold only for a perfect crystal, since a real one's defects can outnumber so few carriers.", "Each mass is that of one parabolic band with as many holes and the same conductivity or Seebeck coefficient. Those are of the holes alone, and count the undoped crystal's own among them.", "The values without an axis are for grains of all orientations side by side. In so low a symmetry the axes are the conductivity's principal ones, which are found anew at each doping and temperature.", "While one sign of carrier conducts, the coefficient depends on how the relaxation time changes with energy, and not on its length. The second set of values has scattering in proportion to the density of states, which in doped crystals missed measurements by more, nearly always falling short, and sometimes had the wrong sign.", "Doping only moves the Fermi level in the static crystal's bands, which is crude at 10²¹ per cm³. Phonon drag and polarons are left out, and whether the crystal can be so doped or so heated isn't calculated."], "caution": "Some of these results are doubtful; see the notes after them.", "structure": {"cell": {"a": 10.626, "b": 3.781, "c": 8.668, "beta": 128.7}, "sites": [["As", "4i", 0.2349, 0, 0.1699], ["Se", "4i", 0.4345, 0, 0.1259], ["S", "4i", 0.1203, 0, 0.5642]], "relaxed_in": "r²SCAN+rVV10", "starting_structure": "a calculated one from the Alexandria database"}, "values": {"net_doping_per_cm3": [1e+18, 1e+19, 1e+20, 1e+21], "seebeck_coefficient_microvolt_per_K": {"300 K": [613, 420, 233, 89], "600 K": [41, 370, 324, 145], "900 K": [-19, 48, 310, 179]}, "seebeck_coefficient_with_scattering_by_density_of_states_microvolt_per_K": {"300 K": [498, 332, 157, 54], "600 K": [-295, -116, 234, 92], "900 K": [-218, -217, -6, 123]}, "seebeck_coefficient_by_axis_microvolt_per_K": {"best conducting": {"300 K": [615, 419, 234, 91], "600 K": [-334, 488, 327, 146], "900 K": [-278, -259, 359, 179]}, "second": {"300 K": [614, 419, 231, 86], "600 K": [434, 446, 322, 144], "900 K": [336, 367, 343, 180]}, "third": {"300 K": [583, 428, 238, 87], "600 K": [267, -133, 306, 146], "900 K": [200, 239, -1, 178]}}, "conductivity_over_relaxation_time_1e18_per_ohm_m_s": {"300 K": [0.049, 0.49, 4.9, 45], "600 K": [0.4, 0.58, 4.5, 41], "900 K": [2.2, 2.2, 4.3, 36]}, "conductivity_over_relaxation_time_by_axis_1e18_per_ohm_m_s": {"best conducting": {"300 K": [0.076, 0.76, 7.5, 72], "600 K": [0.54, 0.8, 7.0, 65], "900 K": [3.5, 3.0, 6.4, 56]}, "second": {"300 K": [0.061, 0.61, 6.1, 55], "600 K": [0.34, 0.65, 5.5, 49], "900 K": [1.6, 1.9, 5.0, 43]}, "third": {"300 K": [0.01, 0.098, 1.0, 9.4], "600 K": [0.31, 0.28, 0.94, 8.5], "900 K": [1.5, 1.7, 1.5, 7.5]}}, "undoped_seebeck_coefficient_microvolt_per_K": {"300 K": -61, "600 K": -18, "900 K": -26}, "undoped_seebeck_coefficient_with_scattering_by_density_of_states_microvolt_per_K": {"300 K": -527, "600 K": -298, "900 K": -218}, "undoped_seebeck_coefficient_by_axis_microvolt_per_K": {"best conducting": {"300 K": -595, "600 K": -348, "900 K": -278}, "second": {"300 K": 287, "600 K": 402, "900 K": 332}, "third": {"300 K": 554, "600 K": 225, "900 K": 194}}, "undoped_conductivity_over_relaxation_time_1e18_per_ohm_m_s": {"300 K": 0.005, "600 K": 0.41, "900 K": 2.2}, "undoped_conductivity_over_relaxation_time_by_axis_1e18_per_ohm_m_s": {"best conducting": {"300 K": 0.0071, "600 K": 0.61, "900 K": 3.6}, "second": {"300 K": 0.004, "600 K": 0.31, "900 K": 1.6}, "third": {"300 K": 0.0039, "600 K": 0.3, "900 K": 1.5}}, "undoped_carriers_of_each_sign_per_cm3": {"300 K": 4e+16, "600 K": 3.5e+18, "900 K": 2.1e+19}, "fermi_level_below_the_valence_band_top_eV": {"300 K": [-0.11, -0.05, 0.02, 0.13], "600 K": [-0.22, -0.17, -0.05, 0.1], "900 K": [-0.26, -0.24, -0.14, 0.07]}, "conductivity_mass_in_electron_masses": {"300 K": [0.58, 0.58, 0.58, 0.62], "600 K": [0.63, 0.63, 0.63, 0.69], "900 K": [0.73, 0.73, 0.73, 0.79]}, "seebeck_mass_in_electron_masses": {"300 K": [2.6, 2.6, 2.7, 3.1], "600 K": [2.9, 2.9, 2.9, 2.9], "900 K": [2.8, 2.8, 2.8, 2.7]}, "highest_power_factor_over_relaxation_time_1e10_W_per_m_K2_s": {"300 K": 38, "600 K": 86, "900 K": 110}, "doping_at_that_power_factor_per_cm3": {"300 K": 6e+20, "600 K": 8e+20, "900 K": 1e+21}, "seebeck_coefficient_at_that_power_factor_microvolt_per_K": {"300 K": 116, "600 K": 159, "900 K": 179}, "gap_of_these_bands_eV": 0.34}, "ground_state": {"method": "r²SCAN+rVV10", "program": "dft", "energy_above_hull_meV_per_atom": 110, "magnetic_order": "none"}, "notes_on_the_results": {"notes": ["The undoped crystal's own electrons and holes change the coefficient by 10 μV/K or more up to 10¹⁹ per cm³ at 600 K and up to 10²⁰ at 900 K, and the second set's often at heavier doping and lower temperature too. Those values, of which some even have their sign reversed, hang on the gap, and on giving electrons and holes the same relaxation time. r²SCAN usually makes a gap too narrow. HSE06 gives these bands a gap of 0.69 eV.", "The bands have a gap of 0.34 eV, against a gap of 0.35 eV without spin–orbit coupling.", "Within 0.3 eV of their top, the valence bands have maxima at a point near k = (0.94, 0.39, −0.47) (2 valleys) and at a point near k = (0.99, 0.08, −0.49) (one valley, 0.23 eV lower). Here k is in the reciprocal axes of the conventional cell. Valleys with a barrier of under 15 meV between them count as one.", "The highest power factor is sought among the dopings of 10¹⁷ to 10²¹ per cm³ that give the coefficient the carriers' own sign, and leave the Fermi level within 0.5 eV of the gap. At 900 K it is still rising at one of those limits.", "The remaining notes are on the crystal's structure and ground state.", "In r²SCAN+rVV10, a gap as narrow as this crystal's is often half the real one, or less."]}, "run_times": {"this_property": ["r²SCAN single point, 2 runs (6 atoms): 6 s (72 k-points) and 7 s (300 k-points) on 4 vCPUs.", "r²SCAN single point with band energies, 3 runs (6 atoms, 180 k-points): from 7 s (bands at 75 k-points) to 36 s (bands at 272 k-points) on 4 vCPUs, summing to 52 s.", "r²SCAN+SOC single point with band energies, 3 runs (6 atoms, 160 k-points): from 9 s (bands at 86 k-points) to 26 s (bands at 264 k-points) on 16 vCPUs, summing to 53 s.", "BoltzTraP2, band interpolation and Boltzmann transport (6 atoms, 5 bands, 623 irreducible k-points): 8 s on 4 vCPUs (AMD EPYC).", "BoltzTraP2, band interpolation and search for valleys (6 atoms, 5 bands, 623 irreducible k-points): 7 s on 4 vCPUs (AMD EPYC).", "Together these used 19 vCPU-minutes."]}}